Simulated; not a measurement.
{"formula": "BaFe4O7", "space_group": "P6_3/m", "property": "pair of antisites", "of": {"defect": "Ba and Fe on each other's sites", "ends_as": "another defect, in which an exchanged atom lies far from the site that it was given", "charge": 0}, "method": {"name": "r²SCAN+U (U = 2.5 eV on Fe) supercell, relaxed in a fixed cell", "program": "dft", "known_error": "It wasn't checked against measurement; in our tests larger cells changed it by up to 0.52 eV, and may change it by more where the two atoms aren't neighbours or leave their sites."}, "notes": ["Two nearby atoms of unlike elements, from among Ba and Fe, were exchanged in an antiferromagnetic supercell of 96 atoms that repeats every 10.3 Å, and all atoms were relaxed in the fixed cell.", "Only the neutral defect was calculated, though in a crystal with a gap a charged one may cost less.", "An element's sites are numbered in the order in which the structure lists them.", "The remaining notes are on the crystal's structure and ground state.", "In our tests on oxides, the gap in r²SCAN with a U missed measured ones by 0.5 eV on average, and was about as often too wide as too narrow.", "r²SCAN+U can choose the wrong magnetic order, or give one to a crystal that really has none."], "caution": "Some of these results are doubtful; see the notes after them.", "values": {"energy_to_exchange_two_nearby_atoms_eV": 5.01}, "structure": {"cell": {"a": 5.163, "c": 13.835}, "sites": [["Ba", "2c", "1/3", "2/3", 0.25], ["Fe", "4e", 0, 0, 0.1156], ["Fe", "4f", "1/3", "2/3", 0.5083], ["O", "2a", 0, 0, 0.25], ["O", "12i", 0.0093, 0.3556, 0.0818]], "relaxed_in": "r²SCAN+U (U = 2.5 eV on Fe)", "starting_structure": "a measured one from the Crystallography Open Database"}, "ground_state": {"method": "r²SCAN+U", "program": "dft", "energy_above_hull_meV_per_atom": 0, "magnetic_order": "antiferromagnetic"}, "notes_on_the_results": {"notes": ["The cheapest pair is Ba–Fe1 (3.51 Å), whose exchange takes 5.01 eV.", "The exchanged Fe ends 1.2 Å from the site that it was given, so the energy is that of what the swap turns into, and not of a plain pair of antisites. The distances that shorten by 0.4 Å or more, to under 3.6 Å, are 1 Fe–O from 2.85 to 1.75 Å, 3 Fe–O from 2.85 to 1.97 Å, 1 Ba–O from 3.38 to 2.87 Å, 1 Fe–Fe from 3.57 to 2.72 Å, 1 Fe–O from 3.38 to 2.20 Å, 1 Fe–Fe from 3.51 to 3.02 Å and 5 more, which may include new bonds. In all, 1 Fe, 1 Ba and 1 O move by 0.9 to 2.4 Å.", "The exchanged atoms' moments: Fe +3.5 μB, against −3.7 on its own site. Each is counted in a sphere whose size follows the atom's shortest bond, so part of a change can come from that. It has a net moment of 10.00 μB. The crystal's gap in r²SCAN+U is 2.33 eV, and the swap leaves no level deep in it, and no free electrons or holes. Its empty levels lie down to about 0.3 eV under the conduction band, and its filled levels lie up to about 0.2 eV above the valence band.", "With a U, electrons can settle in several states. Those beside the swap weren't fully searched, and no start moved an electron between atoms, so a lower state may have been missed.", "One Ba lies 7.5 Å away, about as far as the supercell reaches, yet its bond to one O, which is 7.2 Å from the defect, goes from 2.98 to 3.22 Å. So the distortion may be that of the defect and its copies together, and a lone one's may differ. A learned potential (PET-OMat) gave DFT its first guess. It also pushed the atoms around this pair to look for other minima, and the lowest that it reached in that way led DFT to the same energy as another starting structure. A further pair was relaxed only with that potential, which puts Ba–Fe2 (3.57 Å) higher, though it can misrank them."]}, "run_times": {"this_property": ["The learned potential PET-OMat, relaxations of a supercell with an antisite pair (96 atoms, 2 defect positions): 3.0 min on 16 vCPUs (AMD EPYC).", "r²SCAN+U relaxation in a fixed cell, 5 runs (96 atoms, 2×2×2 k-mesh, spin-polarised): from 2.0 min (6 steps) to 8.1 min (14 steps) on 16 vCPUs (AMD EPYC), summing to 18 min.", "r²SCAN+U single point, 4 runs (spin-polarised): from 8 s (24 atoms, 72 k-points) to 3.0 min (96 atoms, 18 k-points) on 16 vCPUs (AMD EPYC), summing to 6.2 min.", "r²SCAN+U single point (24 atoms, 32 k-points, spin-polarised): 21 s on 4 vCPUs (AMD EPYC).", "Together these used 7.2 vCPU-hours.", "Its runs, timed or not, include those on the perfect crystal."]}}